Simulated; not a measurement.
{"formula": "La3In4Ge", "space_group": "I4/mcm", "property": "dilute substitutional solute", "of": {"solute": "Sb"}, "method": {"name": "r²SCAN supercell, relaxed in a fixed cell and corrected for its strain", "program": "dft", "known_error": "In pure non-magnetic metals, plain r²SCAN missed 22 measured heats of solution by 0.13 eV on average and up to 0.5, 32 changes of volume by 0.6 Å³ and up to 3.8, with transition metals' the worst, and 18 bindings with a vacancy by 0.07 eV and up to 0.2, and all three heats at saturation were 0.3 to 0.7 eV too high; no compound was checked."}, "notes": ["One atom of Sb took the place of one of Ge or In or La in a supercell of 64 atoms that repeats every 12.3 Å, and the atoms were relaxed in the fixed cell. Each of four unlike sites was calculated.", "An element's sites are numbered in the order in which the structure lists them."], "values": {"replaces": "Ge", "heat_of_solution_from_its_element_eV": -2.0, "chemical_potential_of_the_replaced_atom_for_that_heat_from_its_element_eV": -0.89, "heat_of_solution_at_saturation_eV": 0.03, "change_of_volume_Å3_per_solute_atom": 8.5}, "structure": {"cell": {"a": 8.683, "c": 12.168}, "sites": [["La", "4a", 0, 0, 0.25], ["La", "8h", 0.166, 0.666, 0], ["In", "16l", 0.1423, 0.6423, 0.3149], ["Ge", "4c", 0, 0, 0]], "relaxed_in": "r²SCAN", "starting_structure": "a calculated one from the Materials Project"}, "ground_state": {"method": "r²SCAN", "program": "dft", "energy_above_hull_meV_per_atom": 10, "magnetic_order": "none"}, "notes_on_the_results": {"notes": ["Its heat of solution on Ge is −2.00 eV, counted from rhombohedral Sb (space group R-3m), so dissolving it gives off heat. That is for the growth of the host that favours the solute most, with a chemical potential, counted from the element at 0 K, of −0.89 eV for Ge, in equilibrium with solid La₄Ge₃ (structure by analogy), solid LaIn₂ from the Materials Project and solid La₂InGe₂ from the Materials Project. The heat would be −1.47 eV on In, 1.36 eV on La2 and 1.90 eV on La1, in the growth that favours each. At saturation the heat on Ge is 0.03 eV, with chemical potentials, counted from the elements at 0 K, of −2.03 eV for Sb and −0.89 eV for Ge, in equilibrium with solid La₄Ge₃ (structure by analogy), solid LaIn₂ from the Materials Project, solid La₂InGe₂ from the Materials Project and solid LaSb from the Materials Project. That heat depends on how stable solid La₄Ge₃ really is, for which only a predicted structure was used. The higher the heat at saturation, the less dissolves.", "With the Sb on Ge, relaxing moves the nearest atoms: 6 La by 0.07 Å outwards. The Sb stays on the site, and as nearest neighbours has 6 La at 3.12 to 3.31 Å. By the cell's stress and the host's bulk modulus, each atom of Sb would swell the crystal by 8.5 Å³, or 29% of a mean atom's volume. This state has no moments, and no run started with one on the solute.", "On In the Sb would change the volume by −1.3 Å³, and has 4 In at 2.98 to 3.64 Å and 5 La at 3.23 to 3.54 Å. On La2 it would change the volume by −3.9 Å³, ends 1.30 Å off the site, and has 1 Ge at 2.66 Å and 2 In at 3.12 Å. On La1 it would change the volume by −2.4 Å³, ends 0.89 Å off the site, and has 1 Ge at 2.57 Å.", "No site between the atoms was calculated. Each cell was relaxed again after the Sb had been pushed 0.3 Å off its place, so that no symmetry could hold it. That lowered the cell's energy by 0.64 eV for the lone Sb on La2 and 0.27 eV for the lone Sb on La1, and the results above are for those forms. A lower form may still have been missed. Zero-point motion and the entropy of vibrations are left out."]}, "run_times": {"this_property": ["Choice of a supercell: 2 s on 16 vCPUs (AMD EPYC).", "r²SCAN single point, 9 runs: from 12 s (16 atoms, 300 k-points) to 7.3 min (64 atoms, 75 k-points) on 16 vCPUs, summing to 22 min.", "r²SCAN relaxation in a fixed cell, 14 runs (64 atoms, 16 k-points): from 28 s (4 steps) to 5.9 min (13 steps) on 16 vCPUs (AMD EPYC), summing to 27 min.", "Together these used 13 vCPU-hours.", "Its runs, timed or not, include those on the perfect crystal, but not any shared ones behind its elements' energies and its competing phases."]}}